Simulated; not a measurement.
{"formula": "Pd3In", "space_group": "I4/mmm", "property": "lattice thermal conductivity", "of": {"temperature_K": 600}, "method": {"name": "the phonons' Boltzmann equation with three-phonon, four-phonon and isotope scattering but none by electrons, and wave-like tunnelling between branches, on forces from r²SCAN", "program": "The DFT code, phono3py 4.13 and FourPhonon 1.3, with our own scripts for the force constants", "known_error": "In our test on six metals, against the lattice's part in published calculations that have the electrons' scattering, three came within 15% and three were about 2 to 4 times too high, and four carbides and nitrides that we checked for their high values were 4 to 9 times too high."}, "notes": ["The conductivity is a mean over directions, for the perfect lattice as it is at 0 K, whether or not that survives to this temperature.", "The force constants were fitted to the forces in 90 randomly displaced supercells, without the long-range forces of Born charges, which need a gap.", "In r²SCAN the crystal has no gap, or one of under 0.1 eV. Heat that electrons carry, which is most of a good metal's, is left out, and so is their scattering of phonons. In our test, InAs, InSb and black phosphorus, whose calculated gaps are under 0.1 eV, came within 13% of their measured conductivities. Cu, TiC and θ-TaN came within 15% of the lattice's part in published calculations that have that scattering, but W was 4 times as high. Al was about 2 to 3.5 times as high as published even without it.", "The strongest bonds set the cubic forces' share, which says little of a loosely held atom.", "The carriers' medians are weighted by the heat that each mode carries, and that of the free path needn't be the product of the other two. These medians follow whichever modes still carry the heat, so more scattering can raise them.", "Branches are counted from the lowest at each wavevector.", "The phonons' mesh has 1,350 wavevectors, and a listed mode's share of the heat is that of all its equivalent wavevectors together. The modes nearest Γ also stand for the longer waves that the mesh misses, so their shares, and those of the lowest frequencies, depend on the mesh. The four-phonon rates are sampled at random, so the lifetime and share of a mode that is scattered mostly that way can be far off.", "Tunnelling between branches is in the conductivity, and is left out of the shares of the heat and of the medians. Tunnelling isn't calculated again for any figure in grains, with one isotope or without four-phonon scattering.", "The grains' walls are taken to scatter every phonon.", "The heat capacity and the diffusivity too are the vibrations' alone.", "The supercells' electrons are smeared by 0.2 eV, which weakens any anomaly that comes from the Fermi surface.", "Wavevectors q are in the reciprocal axes of the conventional cell."], "caution": "Some of these results are doubtful; see the notes after them.", "values": {"conductivity_W_per_m_K": 2.7, "conductivity_by_axis_W_per_m_K": {"a": 2.5, "b": 2.5, "c": 3.0}, "isotopically_pure_conductivity_W_per_m_K": 2.7, "conductivity_in_100_nm_grains_W_per_m_K": 2.4, "lattice_thermal_diffusivity_mm2_per_s": 1.0, "isochoric_heat_capacity_MJ_per_m3_K": 2.57, "heat_carriers": {"median_free_path_nm": 3.1, "median_speed_km_per_s": 2.1, "median_lifetime_ps": 1.4, "percent_of_heat_capacity_that_carries_half_the_heat": 4.8}, "frequency_below_which_heat_is_carried_cm-1": {"50%": 80, "90%": 149}, "percent_of_heat_by_frequency_cm-1": {"0 to 20": 5, "20 to 40": 18, "40 to 60": 16, "60 to 80": 12, "80 to 100": 11, "100 to 120": 12, "120 to 140": 12, "140 to 160": 9, "160 to 180": 4, "over 180": 1}, "percent_of_heat_by_branch": {"1": 13, "2": 13, "3": 23, "4": 5, "5": 5, "6": 2, "7 to 24": 39}, "modes_that_carry_the_most_heat": [{"branch": 3, "at": "q = (1/15, 0, 0)", "equivalent_wavevectors": 4, "frequency_cm-1": 23, "speed_km_per_s": 4.3, "lifetime_ps": 30, "percent_of_heat": 3.9}, {"branch": 3, "at": "q = (1/15, 0, 1/3)", "equivalent_wavevectors": 8, "frequency_cm-1": 42, "speed_km_per_s": 4.5, "lifetime_ps": 7.6, "percent_of_heat": 2.4}, {"branch": 3, "at": "q = (0, 0, 1/3)", "equivalent_wavevectors": 2, "frequency_cm-1": 30, "speed_km_per_s": 4.1, "lifetime_ps": 28, "percent_of_heat": 2.4}, {"branch": 3, "at": "q = (1/15, 1/15, 0)", "equivalent_wavevectors": 4, "frequency_cm-1": 34, "speed_km_per_s": 4.3, "lifetime_ps": 15, "percent_of_heat": 1.8}, {"branch": 3, "at": "q = (2/15, 1/15, 0)", "equivalent_wavevectors": 8, "frequency_cm-1": 52, "speed_km_per_s": 4.1, "lifetime_ps": 7.2, "percent_of_heat": 1.3}, {"branch": 3, "at": "q = (2/15, 0, 0)", "equivalent_wavevectors": 4, "frequency_cm-1": 46, "speed_km_per_s": 4.1, "lifetime_ps": 12, "percent_of_heat": 1.2}, {"branch": 3, "at": "q = (1/15, 1/15, 1/3)", "equivalent_wavevectors": 8, "frequency_cm-1": 50, "speed_km_per_s": 4.6, "lifetime_ps": 4.2, "percent_of_heat": 1.2}, {"branch": 2, "at": "q = (1/15, 0, 0)", "equivalent_wavevectors": 4, "frequency_cm-1": 14, "speed_km_per_s": 2.6, "lifetime_ps": 24, "percent_of_heat": 1.1}], "heat_capacity_weighted_anharmonic_linewidth_percent_of_frequency": 5.2, "cubic_forces_at_classical_thermal_displacements_percent_of_harmonic": 27, "four_phonon_percent_of_heat_carrying_phonons_scattering": 20, "tunnelling_percent_of_conductivity": 20}, "structure": {"cell": {"a": 4.08, "c": 15.349}, "sites": [["Pd", "4c", 0, 0.5, 0], ["Pd", "4d", 0, 0.5, 0.25], ["Pd", "4e", 0, 0, 0.1261], ["In", "4e", 0, 0, 0.375]], "relaxed_in": "r²SCAN", "starting_structure": "a calculated one from the Materials Project"}, "ground_state": {"method": "r²SCAN", "program": "dft", "energy_above_hull_meV_per_atom": 0, "magnetic_order": "none"}, "notes_on_the_results": {"notes": ["The conductivity would be 25% higher without four-phonon scattering, and 3% lower in the relaxation-time approximation.", "Our own correction for the longest sound waves, which phono3py's mesh samples poorly, gives 6% of the conductivity.", "At 600 K its phonons are strongly damped. Heat then also shifts their frequencies, which is left out, and can change the value by a third or more.", "A separate calculation of its harmonic spectrum, by frozen waves, found no imaginary mode at its own wavevectors."]}, "run_times": {"this_property": ["Drawing of randomly displaced supercells: 1 s on 4 vCPUs (AMD EPYC).", "r²SCAN single point, 94 runs: from 15 s (24 atoms, 45 k-points) to 4.9 min (40 atoms, 80 k-points) on 16 vCPUs, summing to 85 min.", "phono3py and FourPhonon, phonon Boltzmann transport with three-phonon scattering and randomly sampled four-phonon processes, after a fit of force constants to given forces (8 atoms, 1,350 three-phonon q-points): 4.3 min on 16 vCPUs (AMD EPYC).", "Together these used 24 vCPU-hours."]}}